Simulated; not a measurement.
{"series": "Sc(cyclo[CCHCHCHCH])CpCl* → ScCpCl* + cyclo[CCHCHCHCH]* (Cp is cyclopentadienyl, C5H5), on the clean faces of conductors", "what_changes": "the face", "about": "These values are gathered from the members' own records, and the series may have further members that aren't given here. A pair of members is compared in the methods that have both. The methods disagree on it if two put it in opposite orders, each by more than any stated margin, and it's otherwise too close to tell if one is within that margin. Signs are counted likewise. A percentage is null where the mean size is within the margin. Agreement between methods doesn't show that they're right.", "quantities": [{"quantity": "the reaction's energy, in eV", "methods_and_checks": ["Plane-wave PAW DFT. rev-vdW-DF2 made the structures and vibrations, from starts that learned potentials proposed, and r²SCAN+rVV10, optB88-vdW and RPBE are single points on those structures. optB88-vdW is close kin to rev-vdW-DF2, so their agreement shows little, and RPBE has no dispersion, so it binds large fragments too weakly. A star marks what is adsorbed. Each fragment is alone in its cell on a clean face, where a film that grows is crowded and rough. Energies are electronic, with no zero-point energy unless they say so. Against 9 binding energies of H, O and small molecules on Ru, Rh and Ir, derived from measurements, the mean absolute error was 0.33 eV (29% of the mean size) in rev-vdW-DF2, 0.49 (43%) in r²SCAN+rVV10, 0.33 (29%) in optB88-vdW and 0.29 (25%) in RPBE. In rev-vdW-DF2, all of them were too strong. RPBE's error is mostly that of NH₃ and two alkanes, which it binds too weakly or not at all. In rev-vdW-DF2, 7 differences between them of over 0.2 eV (0.61 on average) were 25% off, and 100% had the right sign. So rev-vdW-DF2 missed our pass mark (0.2 eV and 25%, with differences under 50% off and 85% right in sign). Trends between faces are barely tested. No measured case had a halogen, a precursor or a large ligand, or was on Mo or a compound. In all 26 whole reactions that were checked against tabulated enthalpies (of metal halides, carbonyls and RuO₄), all four methods put the way from the gaseous precursor to the film too far uphill, by a mean 1.6 to 1.9 eV a molecule (47% to 57% of the mean size). Their spread doesn't show this error, and how it's shared among the steps is unknown."], "members": [{"member": "Al₃Sc(111)", "note": "Sc(cyclo[CCHCHCHCH])CpCl* has a ring that lies on the slab, and holds its Sc by only one carbon, so it's well on the way to splitting.", "rev-vdW-DF2": 0.24, "r²SCAN+rVV10": 0.19, "optB88-vdW": 0.24, "RPBE": -0.07}, {"member": "ScSi(010)", "rev-vdW-DF2": 0.98, "r²SCAN+rVV10": 1.0, "optB88-vdW": 0.93, "RPBE": 0.63}], "agreement": {"margin": 0.05, "all methods but RPBE": {"on_each_member's_sign": {"agree": 2, "disagree": 0}, "on_each_pair's_order": {"agree": 1, "disagree": 0}}, "all methods": {"on_each_member's_sign": {"agree": 1, "disagree": 1}, "on_each_pair's_order": {"agree": 1, "disagree": 0}}, "r²SCAN+rVV10 against rev-vdW-DF2": {"on_each_member's_sign": {"agree": 2, "disagree": 0}, "on_each_pair's_order": {"agree": 1, "disagree": 0}, "mean_difference": -0.015, "mean_absolute_difference_as_percent_of_the_mean_size": 5.7, "mean_absolute_difference_in_changes_between_members_as_percent_of_their_mean_size": 9.5}, "optB88-vdW against rev-vdW-DF2": {"on_each_member's_sign": {"agree": 2, "disagree": 0}, "on_each_pair's_order": {"agree": 1, "disagree": 0}, "mean_difference": -0.025, "mean_absolute_difference_as_percent_of_the_mean_size": 4.1, "mean_absolute_difference_in_changes_between_members_as_percent_of_their_mean_size": 6.8}, "RPBE against rev-vdW-DF2": {"on_each_member's_sign": {"agree": 1, "disagree": 1}, "on_each_pair's_order": {"agree": 1, "disagree": 0}, "mean_difference": -0.33, "mean_absolute_difference_as_percent_of_the_mean_size": 54.1, "mean_absolute_difference_in_changes_between_members_as_percent_of_their_mean_size": 5.4}}}, {"quantity": "the barrier, as the rise from the reactants to the highest of them, the top and the products, in eV", "methods_and_checks": ["Plane-wave PAW DFT. rev-vdW-DF2 made the structures and vibrations, from starts that learned potentials proposed, and r²SCAN+rVV10, optB88-vdW and RPBE are single points on those structures. optB88-vdW is close kin to rev-vdW-DF2, so their agreement shows little, and RPBE has no dispersion, so it binds large fragments too weakly. A star marks what is adsorbed. Each fragment is alone in its cell on a clean face, where a film that grows is crowded and rough. Energies are electronic, with no zero-point energy unless they say so. Against 15 barriers of small molecules on Ru, Rh, Ir and NiAl, derived from measurements (three are those of functionals that match molecular beams, one of them RPBE), the mean absolute error was 0.41 eV (46% of the mean size) in rev-vdW-DF2, 0.50 (55%) in r²SCAN+rVV10, 0.35 (39%) in optB88-vdW and 0.16 (18%) in RPBE. On average rev-vdW-DF2 put the 7 from the gas 0.56 eV (77%) too low, the 5 splittings on the surface 0.29 eV (31%) too low and the 3 recombinations 0.28 eV (22%) too high. In rev-vdW-DF2, 29 differences between them of over 0.2 eV (0.87 on average) were 58% off, and 86% had the right sign. So rev-vdW-DF2 missed our pass mark (0.2 eV and 25%, with differences under 50% off and 85% right in sign). RPBE met it. Trends between faces are barely tested. No measured case had a halogen, a precursor or a large ligand, or was on Mo or a silicide. In all 26 whole reactions that were checked against tabulated enthalpies (of metal halides, carbonyls and RuO₄), all four methods put the way from the gaseous precursor to the film too far uphill, by a mean 1.6 to 1.9 eV a molecule (47% to 57% of the mean size). Their spread doesn't show this error, and how it's shared among the steps is unknown."], "members": [{"member": "Al₃Sc(111)", "note": "Sc(cyclo[CCHCHCHCH])CpCl* has a ring that lies on the slab, and holds its Sc by only one carbon, so it's well on the way to splitting.", "rev-vdW-DF2": 0.66, "r²SCAN+rVV10": 0.67, "optB88-vdW": 0.65, "RPBE": 0.49}, {"member": "ScSi(010)", "note": "On a rigid slab the saddle has no imaginary mode, so its lowest one is left out of the rates.", "rev-vdW-DF2": 1.24, "r²SCAN+rVV10": 1.41, "optB88-vdW": 1.18, "RPBE": 0.96}], "agreement": {"margin": 0.05, "all methods but RPBE": {"on_each_member's_sign": {"agree": 2, "disagree": 0}, "on_each_pair's_order": {"agree": 1, "disagree": 0}}, "all methods": {"on_each_member's_sign": {"agree": 2, "disagree": 0}, "on_each_pair's_order": {"agree": 1, "disagree": 0}}, "r²SCAN+rVV10 against rev-vdW-DF2": {"on_each_member's_sign": {"agree": 2, "disagree": 0}, "on_each_pair's_order": {"agree": 1, "disagree": 0}, "mean_difference": 0.09, "mean_absolute_difference_as_percent_of_the_mean_size": 9.5, "mean_absolute_difference_in_changes_between_members_as_percent_of_their_mean_size": 27.6}, "optB88-vdW against rev-vdW-DF2": {"on_each_member's_sign": {"agree": 2, "disagree": 0}, "on_each_pair's_order": {"agree": 1, "disagree": 0}, "mean_difference": -0.035, "mean_absolute_difference_as_percent_of_the_mean_size": 3.7, "mean_absolute_difference_in_changes_between_members_as_percent_of_their_mean_size": 8.6}, "RPBE against rev-vdW-DF2": {"on_each_member's_sign": {"agree": 2, "disagree": 0}, "on_each_pair's_order": {"agree": 1, "disagree": 0}, "mean_difference": -0.225, "mean_absolute_difference_as_percent_of_the_mean_size": 23.7, "mean_absolute_difference_in_changes_between_members_as_percent_of_their_mean_size": 19.0}}}]}